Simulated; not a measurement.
{"formula": "TlCrGe2Cl8", "space_group": "P-3", "property": "orbital make-up of the electronic states", "method": {"name": "r²SCAN+U+rVV10 (U = 1 eV on Cr), with Löwdin's projections of the states", "program": "our DFT code", "known_error": "In our tests on eleven compounds of Cr to Ni, VASP's U, which acts on other orbitals than our DFT code's, gave the d states 1 to 9 points more of the valence edge, in one made the lowest empty state another band's, and moved the d states' centre up by up to 0.4 eV and the anion's p down by up to 0.6 in the five where those were compared, while another choice of orbitals often changes a share by 10 to 60% of itself."}, "notes": ["Our DFT code projects the states on free atoms' orbitals, made orthogonal by Löwdin's method, and our own script averages over energy, so counts and shares are approximate.", "A shell's centre is the mean energy of the middle 80% of its filled states, over all its element's atoms, and its marks are the means around their 10% and 90% points. Its count includes its share of the bonds, so a formally empty shell has one too.", "Energies are from the valence-band top, and states are counted down to −17 eV. A shell may have gaps between its marks, so its centre is a mean and needn't be a level. Weight in a distant band can pull a mark far out, and the centre too.", "The U lowers the filled states of the shell that it acts on and raises the empty ones, so these figures depend on its size.", "The shares of the highest filled and the lowest empty state are means over any states that are degenerate with them. Those within 0.3 eV can differ, since a flatter band nearby can outweigh that state.", "The rest of the states lies in shells that aren't named, such as most elements' outer s, or in no orbital, as between the atoms. Most metals' empty p shells aren't projected on, so their neighbours' counts and shares take in part of that weight.", "These states are calculated without spin–orbit coupling, which would split Tl 6p.", "The remaining notes are on the crystal's structure and ground state.", "In our tests on five chlorides and bromides, the gap in r²SCAN with a U was up to 1.5 eV too narrow.", "r²SCAN+U+rVV10 can choose the wrong magnetic order, or give one to a crystal that really has none."], "caution": "The crystal's structure or ground state is in some doubt; see the notes after the results.", "values": {"filled_shells": {"Tl 6s": {"electrons_per_atom": 2.0, "centre_eV": -3.24, "lower_mark_eV": -4.7, "upper_mark_eV": -1.0}, "Tl 6p": {"electrons_per_atom": 0.7, "centre_eV": null, "lower_mark_eV": null, "upper_mark_eV": -1.5}, "Cr 3d": {"electrons_per_atom": 4.5, "centre_eV": -2.68, "lower_mark_eV": -5.6, "upper_mark_eV": -0.9}, "Ge 4s": {"electrons_per_atom": 1.9, "centre_eV": -5.54, "lower_mark_eV": -9.5, "upper_mark_eV": -0.3}, "Ge 4p": {"electrons_per_atom": 1.5, "centre_eV": null, "lower_mark_eV": null, "upper_mark_eV": -1.3}, "Cl 3p": {"electrons_per_atom": 5.4, "centre_eV": -2.48, "lower_mark_eV": -4.4, "upper_mark_eV": -1.0}}, "shares_within_0.3_eV_of_the_valence_band_top_percent": {"Cl 3p": 66, "Ge 4s": 21, "Ge 4p": 5, "Cr 3d": 5, "Tl 6s": 1, "Tl 6p": 1, "the rest": 1}, "shares_within_0.3_eV_of_the_conduction_band_bottom_percent": {"Cr 3d": 59, "Cl 3p": 32, "Ge 4p": 2, "the rest": 6}, "shares_of_the_highest_filled_state_percent": {"Cl 3p": 64, "Ge 4s": 16, "Cr 3d": 9, "Tl 6s": 7, "Ge 4p": 1, "the rest": 2}, "shares_of_the_lowest_empty_state_percent": {"Cr 3d": 59, "Cl 3p": 27, "Ge 4p": 6, "the rest": 7}, "other_spins_edge_below_the_valence_band_top_eV": 0.17, "other_spins_edge_above_the_conduction_band_bottom_eV": 0.87, "top_and_bottom_have_opposite_spins": false}, "structure": {"cell": {"a": 6.517, "c": 8.126}, "sites": [["Tl", "1a", 0, 0, 0], ["Cr", "1b", 0, 0, 0.5], ["Ge", "2d", "1/3", "2/3", 0.3334], ["Cl", "2d", "1/3", "2/3", 0.0571], ["Cl", "6g", 0.0743, 0.3222, 0.6697]], "relaxed_in": "r²SCAN+U+rVV10 (U = 1 eV on Cr)", "starting_structure": "a calculated one from the Alexandria database"}, "ground_state": {"method": "r²SCAN+U+rVV10", "program": "our DFT code", "energy_above_hull_meV_per_atom": 40, "magnetic_order": "ferromagnetic", "kind_of_order_is_decided_in_this_method": false}, "notes_on_the_results": {"notes": ["Part of Tl 6p lies far down, among the s bands, which pull its lower mark down to −15.2 eV, and can pull its centre too, which comes out at −5.44 eV, so neither is given as a value.", "Part of Ge 4p lies far down, among the s bands, which pull its lower mark down to −14.8 eV, and can pull its centre too, which comes out at −4.55 eV, so neither is given as a value.", "The remaining notes are on the crystal's structure and ground state.", "The crystal's relaxation began in space group P-1 with 12 atoms in the primitive cell, and ended within 0.03 Å of the higher symmetry of space group P-3.", "The magnetic order is undecided, since the lowest states are too close to rank with confidence.", "The gap depends on the order: in r²SCAN+U+rVV10 and on the same k-points, another state, with opposed spins and no net moment, has a gap that is 0.14 eV wider."]}, "run_times": {"this_property": ["Our DFT code, r²SCAN+U+rVV10 single point with density of states (12 atoms, 75 k-points, 700-point k-mesh for the density of states, spin-polarised): 2.4 min on 16 vCPUs (Intel Xeon)."]}}